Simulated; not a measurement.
{"formula": "RbTl2BSe3", "space_group": "P2_1/m", "property": "relaxed structure and formation energy", "method": {"name": "r²SCAN+rVV10", "program": "our DFT code"}, "notes": ["A learned potential took the relaxation's first steps, and DFT finished it. No distortion of lower symmetry was looked for, except any that an order of spins or orbitals brings, so the crystal may be unstable against one.", "The values with spin–orbit coupling rest on a further run, with no atom moved. All the others leave it out. In our tests on six compounds, our DFT code and VASP differed by 0.01 eV per atom on average in the coupling's effect on the formation energy.", "The hull is built from a list of measured and predicted phases of these elements, in the same method. Most of those were relaxed by a learned potential and then loosely by DFT, which in a few left the potential's cell as it was.", "Without spin–orbit coupling, which lowers free atoms of Tl, Pb, Bi and Po, the cohesive energy is too high.", "A label such as Se1 counts that element's sites, in the structure's order.", "Our list of phases has no other structure of this formula, so none was compared.", "The gap in r²SCAN+rVV10 is typically 20 to 30% too narrow, by our tests.", "With spin–orbit coupling a gap in r²SCAN+rVV10 is usually too narrow, so it needn't be nearer the real one than the gap without."], "structure": {"cell": {"a": 5.662, "b": 10.118, "c": 6.98, "beta": 95.5}, "sites": [["Rb", "2e", 0.2175, 0.25, 0.0457], ["Tl", "4f", 0.2563, 0.5464, 0.6526], ["B", "2e", 0.6051, 0.25, 0.7292], ["Se", "2e", 0.3252, 0.25, 0.5388], ["Se", "4f", 0.2671, 0.5817, 0.1732]], "relaxed_in": "r²SCAN+rVV10", "before_relaxation": {"source": "a calculated one, made by putting other elements into a structure from the Materials Project or the Crystallography Open Database and relaxing it with the learned potential PET-OMat", "space_group": "P2_1/m", "cell": {"a": 5.99, "b": 10.448, "c": 7.131, "beta": 97.48}, "sites": [["Rb", "2e", 0.2127, 0.25, 0.0278], ["Tl", "4f", 0.2689, 0.543, 0.6406], ["B", "2e", 0.5994, 0.25, 0.7229], ["Se", "2e", 0.3298, 0.25, 0.5298], ["Se", "4f", 0.273, 0.586, 0.1806]]}}, "values": {"formation_energy_eV_per_atom": -0.629, "energy_above_hull_meV_per_atom": 5, "cohesive_energy_eV_per_atom": 3.48, "band_gap_eV": 1.42, "gap_is_direct": true, "least_direct_gap_eV": 1.42, "density_g_per_cm3": 6.19, "volume_Å3_per_atom": 28.43, "magnetic_order": "none", "formation_energy_with_spin_orbit_eV_per_atom": -0.592, "band_gap_with_spin_orbit_eV": 1.2, "least_direct_gap_with_spin_orbit_eV": 1.2, "dimensions_of_bonding": 3, "is_polar": false, "nearest_neighbours_Å": {"B–Se": 1.95, "Tl–Se": 3.13, "Rb–B": 3.26}, "neighbours": {"Rb": "1 B at 3.26 Å, 8 Se at 3.44 to 3.82 Å and 6 Tl (2 at 4.04, 2 at 4.08 and 2 at 4.12 Å) [1 more B at 3.93 Å]", "Tl": "7 Se at 3.13 to 4.00 Å, 3 Tl (1 at 3.56, 1 at 3.76 and 1 at 4.12 Å) and 3 Rb (1 at 4.04, 1 at 4.08 and 1 at 4.12 Å)", "B": "3 Se (2 at 1.95 and 1 at 1.97 Å) and 1 Rb at 3.26 Å", "Se1": "1 B at 1.97 Å, 4 Tl (2 at 3.14 and 2 at 3.50 Å) and 2 Rb at 3.44 and 3.65 Å", "Se2": "1 B at 1.95 Å, 4 Tl at 3.13 to 3.65 Å and 3 Rb (1 at 3.46, 1 at 3.48 and 1 at 3.82 Å)"}, "shortest_distances_of_other_pairs_Å": {"Tl–B": 3.52}, "lowest_mixture_of_other_formulas": [{"formula": "Rb4B9Se9", "space_group": "P-1", "share_of_atoms": 0.34, "formation_energy_eV_per_atom": -0.679, "structure_is_from": "the Materials Project"}, {"formula": "RbTlSe2", "space_group": "I4/mcm", "share_of_atoms": 0.324, "formation_energy_eV_per_atom": -0.816, "structure_is_by_analogy": true}, {"formula": "Tl5Se3", "space_group": "P4/n", "share_of_atoms": 0.309, "formation_energy_eV_per_atom": -0.415, "structure_is_from": "the Materials Project"}, {"formula": "Tl3BSe3", "space_group": "P2_1/m", "share_of_atoms": 0.027, "formation_energy_eV_per_atom": -0.379, "structure_is_from": "the Materials Project"}], "energy_above_that_mixture_meV_per_atom": 5}, "notes_on_the_results": {"notes": ["Through its 7 Se, Tl shares faces with 2 Tl, edges with 5 Tl and 2 B, and corners with 9 Tl and 3 B. Through its 3 Se, B shares edges with 4 Tl, and corners with 6 Tl. That count leaves out Rb.", "The formation energy is relative to bcc Rb, hcp Tl, α-rhombohedral B and trigonal Se.", "No moments survive from a start with parallel spins.", "The band gap is direct, at the zone-boundary point k = (0, 0, 0.5). Here k is in the reciprocal axes of the conventional cell."], "on_the_method": {"known_error": "On compounds with a large volume per atom in our tests, it missed measured formation enthalpies by 0.06 eV per atom and volumes by 1.7% on average. Its competing phases and elements may have used any of our builds. Put on one zero, their energies agreed within 0.13 meV per atom in nine of ten, but about one magnetic run in fifty ended in another state."}}, "run_times": {"relaxation_and_ground_state": ["The learned potential PET-MAD, first guess at the structure, which DFT may not use (14 atoms): 9 s on 4 vCPUs (AMD EPYC).", "Our DFT code, r²SCAN+rVV10 single point, 2 runs (14 atoms): 11 s (18 k-points) and 65 s (24 k-points, spin-polarised) on 4 vCPUs (Intel Xeon).", "Our DFT code, r²SCAN+rVV10 single point (14 atoms, 108 k-points): 15 s on 16 vCPUs (Intel Xeon).", "Our DFT code, r²SCAN+rVV10 relaxation (14 atoms, 24 k-points, 9 steps): 23 s on 16 vCPUs (Intel Xeon).", "Our DFT code, r²SCAN+rVV10 single point with band energies, 3 runs (14 atoms, 24 k-points): from 10 s (bands at 22 k-points) to 21 s (bands at 70 k-points) on 16 vCPUs (Intel Xeon), summing to 49 s.", "Our DFT code, r²SCAN+rVV10+SOC single point with band energies, 2 runs (14 atoms, 18 k-points): 17 s (with a search for the band edges over many further k-points) and 35 s (bands at 13 k-points) on 16 vCPUs (Intel Xeon).", "Together these used 43 vCPU-minutes."]}}